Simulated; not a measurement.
{"formula": "LaFe4P12", "space_group": "Im-3", "property": "surface energy and work function", "of": {"face": "(1 0 0)", "terminations": ["4 P, with 4 Fe at 0.79 Å beneath it as cut", "LaP4, with 4 P at 1.16 Å beneath it as cut"]}, "method": {"name": "r²SCAN on a slab", "program": "dft", "known_error": "In our r²SCAN tests, work functions were 0.2 eV too low on average and up to 0.7 (37 faces of 16 crystals), and five elements' mean surface energies within 21% of measurement; compounds' are untested."}, "notes": ["The slab has no spin, so any moment that Fe would take up at the face is left out.", "The surface stress is rough: in our test on one face of a metal, it went from 0.8 to 1.9 N/m with the mesh and the thickness.", "The cut breaks 6.6 Fe–P (2.25 Å), 6.6 La–Fe (3.38 Å), 6.6 La–P (3.00 Å) and 6.6 P–P (2.28 to 2.36 Å) bonds per nm², for the two new faces together.", "The slab's two sides differ, so its energy and stress are their means, and any pair of numbers is in the order of the terminations.", "The slab is bare and stoichiometric. A learned potential (PET-OMat) chose its cut and starting positions, from which r²SCAN relaxed it, with its middle held. A reconstruction may have been missed, and no other thickness was tried."], "values": {"mean_surface_energy_J_per_m2": 1.4, "work_function_eV": [4.95, 4.23], "mean_tensile_surface_stress_averaged_over_directions_N_per_m": 0.5, "outer_atoms_move_out_from_slab_middle_A": [{"P": -0.18}, {"La": -0.03, "P": 0.02}]}, "structure": {"cell": {"a": 7.804}, "sites": [["La", "2a", 0, 0, 0], ["Fe", "8c", 0.25, 0.25, 0.25], ["P", "24g", 0, 0.1514, 0.3537]], "relaxed_in": "r²SCAN", "starting_structure": "a measured one from the Crystallography Open Database", "slab": {"atoms": 51, "thickness_A": 11.7, "surface_cell": {"a": 7.8, "b": 7.8, "gamma": 90.0}}}, "ground_state": {"method": "r²SCAN", "program": "dft", "energy_above_hull_meV_per_atom": 0, "magnetic_order": "none"}, "notes_on_the_results": {"notes": ["The remaining notes are on the crystal's structure and ground state.", "The ground state's Fermi level lies about 1.0 eV below a gap of about 0.4 eV, with 1 hole between them for every 17 atoms."]}, "run_times": {"this_property": ["The learned potential PET-OMat, first guess at the structure, which DFT may not use (17 atoms): 9 s on 4 vCPUs (AMD EPYC).", "The learned potential PET-OMat, screening and relaxations of candidate slabs, 4 runs: from 50 s (at most 112 atoms, 1 face) to 2.8 min (at most 112 atoms, 7 faces) on 16 vCPUs, summing to 7.6 min.", "r²SCAN relaxation in a fixed cell, 4 runs (cell with vacuum): from 49 s (34 atoms, 36 k-points, 7 steps) to 3.0 min (68 atoms, 24 k-points, 8 steps) on 16 vCPUs (AMD EPYC), summing to 7.4 min.", "r²SCAN single point, 7 runs: from 33 s (51 atoms, 49 k-points, cell with vacuum) to 2.4 min (68 atoms, 40 k-points, cell with vacuum) on 16 vCPUs (AMD EPYC), summing to 7.9 min.", "Together these used 6.1 vCPU-hours.", "These runs were for 4 cuts of its faces together."]}}